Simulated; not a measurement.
{"formula": "AgCuZnSnSe4", "space_group": "I-4", "property": "point defect", "of": {"defect": "Cu vacancy"}, "method": {"name": "HSE06 supercell at one k-point, with the atoms held where r²SCAN+rVV10 left them after a search in PBEsol, and corrected for its size", "program": "VASP 6.6.1, with our DFT code for the band gap and the permittivities, and pydefect 0.10.1 for the correction", "known_error": "This sort of defect wasn't checked systematically, but donors' levels deeper than 0.1 eV were 0.3 eV from measured ones on average, and anion vacancies' 0.5 eV."}, "notes": ["A shallow level's depth isn't the hybrid's own, since the model takes its mass and permittivity from the study in r²SCAN.", "The remaining notes are on the crystal's structure and ground state.", "r²SCAN+rVV10 puts Cu's and Ag's filled d levels too high, so such a compound's gap is typically 0.6 to 1.1 eV too narrow, and can close."], "caution": "Some of these results are doubtful; see the notes after them.", "values": {"host_band_gap_eV": 0.79, "stable_charges": [0, -1], "transition_levels": [{"charges": "0/-1", "above_valence_band_eV": 0.03, "below_conduction_band_eV": 0.76, "kind": "shallow acceptor"}]}, "structure": {"cell": {"a": 5.804, "c": 11.531}, "sites": [["Ag", "2a", 0, 0, 0], ["Cu", "2c", 0, 0.5, 0.25], ["Zn", "2b", 0, 0, 0.5], ["Sn", "2d", 0, 0.5, 0.75], ["Se", "8g", 0.2257, 0.2497, 0.3727]], "relaxed_in": "r²SCAN+rVV10", "starting_structure": "a calculated one from the Open Quantum Materials Database"}, "ground_state": {"method": "r²SCAN+rVV10", "program": "our DFT code", "energy_above_hull_meV_per_atom": 21, "magnetic_order": "none"}, "notes_on_the_results": {"notes": ["Charges from +1 to −1 were calculated, in a supercell of 48 atoms whose images lie 10.8 Å apart. There, at one mean-value k-point, away from Γ, VASP relaxed six defect structures with PBEsol, and then, with r²SCAN+rVV10, the best at each charge that the defect held. A relaxation stops, often at its first step in the second functional, once it is predicted to gain under 4 meV more in the first or 8 meV in the second, and that gain is counted. One that runs out of steps may have up to 50 meV left. The size correction (after Kumagai and Oba) uses a static permittivity of 12.4 to 12.9 by axis, from our DFT code's perturbation theory with r²SCAN. That functional gives this crystal a direct gap of only 0.13 eV, so the permittivity is a rough one, from a coarse k-mesh that avoids the points of high symmetry.", "VASP then ran HSE06 on two of the defect's structures and on the perfect cell, with the atoms held. Those are the states that were stable in r²SCAN or might become so, and the hybrid hasn't tested any other charge. The valence-band top is the perfect cell's highest level, moved by r²SCAN's step from its k-point to the true top, and the gap of 0.8 eV is HSE06's by our DFT code. These values leave out spin–orbit coupling, which narrows the ground state's gap by 0.04 eV.", "As the Fermi level rises through the gap, the defect's charge goes from 0 to −1. (0/−1) is shallow: no deeper state of its hole was found, and a hydrogen-like model with a calculated band mass of 0.35 free-electron masses binds it by roughly 0.029 eV. No positive state was found to be stable in the gap.", "Counting from the valence-band top, the study from r²SCAN+rVV10's energies, in the same gap, has (0/−1) shallow, about 0.029 eV from the valence-band top by a hydrogen-like model.", "At a charge of −1, its 4 nearest Se (at first 2.41 Å away) move about 0.1 Å inwards.", "In HSE06 some of the charge is in a band at a charge of 0, so that state is left out.", "These further numbers aren't settled. A state at a charge of 0 isn't counted, since some of the charge is in a band. If it is counted, then by HSE06's own states, at 0 and −1, (0/−1) lies 0.03 eV above the valence-band top. The energy of so spread a hole depends on the cell. At its one k-point, the perfect crystal's highest filled level lies 0.17 eV below the valence-band top, and the hole gains up to 0.11 eV by exchange with itself."]}, "run_times": {"this_property": ["Our DFT code, r²SCAN single point, 2 runs (8 atoms): 15 s (200 k-points) and 30 s (4×4×4 k-mesh) on 4 vCPUs.", "Our DFT code, r²SCAN single point with band energies, 4 runs (8 atoms): from 11 s (5×5×5 k-mesh, bands at 4 k-points) to 27 s (128 k-points, bands at 97 k-points) on 4 vCPUs (Intel Xeon 6975P-C), summing to 64 s.", "Our DFT code, HSE06 single point with band energies, 2 runs (8 atoms, 75 k-points): 46 s (bands at 3 k-points) and 68 s (bands at 1 k-point) on 16 vCPUs (AMD EPYC).", "Our DFT code, HSE06 single point (8 atoms, 75 k-points): 39 s on 16 vCPUs (AMD EPYC).", "Our DFT code, r²SCAN DFPT permittivity and Born charges with their ground state (8 atoms, 4×4×4 k-mesh): 11 min on 4 vCPUs (Intel Xeon 6975P-C).", "Our DFT code, r²SCAN DFPT Γ-point phonons with their ground state (8 atoms, 4×4×4 k-mesh): 23 min on 4 vCPUs (AMD EPYC 9R45).", "pydefect, finite-size charge corrections, 6 runs: 2 to 3 s each on 4 vCPUs, summing to 13 s.", "Its runs, timed or not, include those on the perfect crystal, and the semilocal search for the defect's structures."]}}